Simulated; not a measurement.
{"formula": "C4H6CdN8S2", "space_group": "P2_1/c", "property": "spin–orbit splittings at the band edges", "method": {"name": "r²SCAN with spin–orbit coupling", "program": "dft", "known_error": "In our tests on 11 semiconductors with no atom heavier than tellurium, r²SCAN's split-off energies were typically 5% under the measured ones (in Carrier and Wei, arXiv:cond-mat/0403409), while its gaps are usually too narrow, and its spin splittings have had only one test against measurement (Sakano et al., arXiv:1205.3005)."}, "notes": ["The bands, and so the gap, were made self-consistent with spin–orbit coupling, with no atom moved.", "The crystal has an inversion, which with time reversal keeps every level twofold, so no band's spins are split.", "Coordinates of k are in the reciprocal axes of the conventional cell.", "The remaining notes are on the crystal's structure and ground state.", "The gap in r²SCAN+rVV10 is typically 20 to 30% too narrow, by our tests."], "structure": {"cell": {"a": 11.32, "b": 5.297, "c": 7.716, "beta": 92.51}, "sites": [["Cd", "2a", 0, 0, 0], ["C", "4e", 0.1949, -0.0041, 0.6405], ["C", "4e", 0.3936, 0.6979, 0.2219], ["N", "4e", 0.1637, 0.2036, 0.5511], ["N", "4e", 0.2635, 0.1956, 0.9929], ["N", "4e", 0.3136, 0.5231, 0.1333], ["N", "4e", 0.3543, 0.1708, 0.5415], ["H", "4e", 0.354, 0.6152, 0.7188], ["H", "4e", 0.4087, 0.6374, 0.3562], ["H", "4e", 0.4761, 0.6973, 0.1547], ["S", "4e", 0.1106, 0.7227, 0.2434]], "relaxed_in": "r²SCAN+rVV10", "starting_structure": "a measured one from the Crystallography Open Database"}, "values": {"r²SCAN_gap_without_the_coupling_eV": 3.49, "r²SCAN_gap_with_the_coupling_eV": 3.49, "valence_top_at": "near k = (0.5, 0.17, 0)", "conduction_bottom_at": "near k = (0.5, 0.46, 0)", "valence_spin_splitting_meV": 0, "valence_spin_splitting_coefficient_α_eV_Å": 0, "conduction_spin_splitting_meV": 0, "conduction_spin_splitting_coefficient_α_eV_Å": 0}, "ground_state": {"method": "r²SCAN+rVV10", "program": "dft", "energy_above_hull_meV_per_atom": 290, "magnetic_order": "none"}, "notes_on_the_results": {"notes": ["Without the coupling, neither edge is a threefold level that lies clear of the other bands, so no split-off energy is given."]}, "run_times": {"this_property": ["r²SCAN single point (42 atoms, 24 k-points): 13 s on 4 vCPUs (AMD EPYC).", "r²SCAN single point (42 atoms, 105 k-points): 13 s on 16 vCPUs (AMD EPYC).", "r²SCAN single point with band energies, 4 runs (42 atoms, 24 k-points): from 9 s (bands at 15 k-points) to 15 s (bands at 44 k-points) on 16 vCPUs (AMD EPYC), summing to 51 s.", "r²SCAN+SOC single point with band energies (42 atoms, 24 k-points, with a search for the band edges over many further k-points): 25 s on 16 vCPUs (AMD EPYC).", "Together these used 25 vCPU-minutes."]}}